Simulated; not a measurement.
{"formula": "Hf4NbC5", "space_group": "R-3m", "property": "plasma frequency and Fermi velocity", "method": {"name": "r²SCAN", "program": "The DFT code and BoltzTraP2 26.3.1", "known_error": "In our tests on 28 metals, its plasma frequencies missed the measured ones by 13% in the median and were mostly too high, most of all in the magnets Fe and FeSn, at 1.7 and 2.6 times the measured."}, "notes": ["BoltzTraP2 interpolated the bands from 515 irreducible k-points. The sums over the Fermi surface are at 300 K, without spin–orbit coupling. The plasma frequency is Drude's, unscreened. All electrons are taken to have one mean free path λ, which isn't calculated. Correlations that make electrons heavier are left out.", "The remaining notes are on the crystal's structure and ground state.", "Another structure of this formula, one from Alexandria in space group I4/m, lies 5 meV per atom below the crystal."], "structure": {"cell": {"a": 3.256, "c": 39.907}, "sites": [["Hf", "6c", 0, 0, 0.2003], ["Hf", "6c", 0, 0, 0.3992], ["Nb", "3a", 0, 0, 0], ["C", "3b", 0, 0, 0.5], ["C", "6c", 0, 0, 0.0992], ["C", "6c", 0, 0, 0.3015]], "relaxed_in": "r²SCAN", "starting_structure": "a calculated one, made by putting other elements into a structure from the Materials Project or the Crystallography Open Database and relaxing it with the learned potential PET-OMat"}, "values": {"plasma_frequency_eV": 4.07, "rms_fermi_velocity_1e5_m_per_s": 6.09, "resistivity_times_mean_free_path_1e-16_ohm_m2": 18.6, "lowest_plasma_frequency_eV": 3.68, "highest_plasma_frequency_eV": 4.25, "resistivity_times_mean_free_path_along_best_axis_1e-16_ohm_m2": 16.9, "resistivity_times_mean_free_path_along_worst_axis_1e-16_ohm_m2": 23.2}, "ground_state": {"method": "r²SCAN", "program": "dft", "energy_above_hull_meV_per_atom": 7, "magnetic_order": "none"}, "notes_on_the_results": {"notes": ["The plasma frequency is 4.25 eV in the ab plane and 3.68 along c, with a root mean square of 4.07.", "The resistivity times λ is 16.9 × 10⁻¹⁶ Ω m² in the ab plane and 23.2 along c, with a harmonic mean of 18.6."]}, "run_times": {"this_property": ["r²SCAN single point with band energies (10 atoms, 361 k-points, bands at 72 k-points): 10 s on 4 vCPUs (AMD EPYC).", "r²SCAN single point with band energies, 4 runs (10 atoms, 361 k-points): from 8 s (bands at 165 k-points) to 10 s (bands at 515 k-points) on 16 vCPUs, summing to 35 s.", "BoltzTraP2, band interpolation and Boltzmann transport, 3 runs (10 atoms, 5 bands): from 5 s (165 irreducible k-points) to 6 s (515 irreducible k-points) on 4 vCPUs (AMD EPYC), summing to 17 s.", "Together these used 11 vCPU-minutes."]}}